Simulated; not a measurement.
{"reaction": "[PtCl(H₂O)₃]⁺ + Cl⁻ ⇌ [PtCl₂(H₂O)₂] + H₂O", "what": "Binding of Cl⁻, to give Pt(II) with 2 × chloride, at a net charge of 0", "ligand": {"name": "chloride", "as_a_neutral_molecule": "HCl", "SMILES_without_its_movable_protons,_and_with_its_donors_numbered": "[Cl-:1]"}, "about": "An equilibrium in water at 25 °C and infinite dilution, of the sort that decides what wet etches, cleans and polishes dissolve and keep in solution. A complex here has one central atom, and is given in its lowest form found, with whatever number of bound waters that has. Ions and ligands are crossed to fill series, so many of these species would really precipitate, polymerise or react further, or form too slowly to be seen, and none of that is considered.", "series": ["Binding of Cl⁻, to give M(II) with 2 × chloride, at a net charge of 0", "Binding of L, with a charge of −1, to give Pt(II) with 2 × L, at a net charge of 0", "Binding of Cl⁻, to give Pt(II) with n × chloride, at a net charge of +2 − n"], "method": {"solvent": "There are two models of the water, both inside a continuum. The fuller one gives each solute 12 explicit outer waters, beyond any that are bound to its centre. The other has no outer waters. The continuum has no hydrogen bonds, and hydrates small or highly charged ions too weakly, so without outer waters a reaction that neutralises charge is often too favourable by many powers of ten.", "structures": "The learned potential OrbMol-v2, with a cheap continuum and corrections from DFT, searched the number of bound waters, the donors, the protons' places, the shape and the conformation. The lowest forms were then relaxed in B3LYP-D4 by PySCF, in C-PCM water with SMD's radii, with def2-SVP on H to F, def2-TZVP on heavier atoms (less the main groups' f functions), and diffuse functions on N, chalcogens and halogens. They were ranked by their free energy in ωB97M-V, the main method, less 8 kJ/mol for each bound water, which is our estimate of its gain from outer waters. The lowest was given outer waters, as were any close second and any likely form with one or two more bound waters, which may last only among outer ones. The lowest of those was then taken, by that method and the potential's vibrations, or by DFT's own where those were in doubt. It's used in every method. The model with no outer waters uses the form from which that cluster was begun, which needn't be its own lowest. Except under its clusters, a species is described below as it is with no outer waters.", "outer_waters": "The learned potential searched about 250 arrangements of the outer waters on that form, and B3LYP-D4 relaxed the whole of the likeliest cluster in which the solute keeps its protons and ligands. Its vibrations are from one-sided differences of DFT's forces, less the potential's estimate of their anharmonic error. A solute X has the chemical potential of X(H₂O)₁₂, less that of (H₂O)₁₂ at a twelfth of the liquid's concentration. One minimum so stands for the liquid's many arrangements. Bound waters may come off as it relaxes, which leaves more than 12 outer ones, and those further ones are subtracted at water's own chemical potential. The solute's conformation isn't searched again among the waters, so it may keep an inner hydrogen bond that they would really open. A free ligand, or an ion with only water's ligands, usually has the mean of two or three independent searches. Any CCSD(T) value with outer waters is ωB97M-V's, plus what CCSD(T) changes in the reaction without them, in which each proton is for this counted as H₃O⁺ less H₂O. There is none if a species has another form among the waters.", "free_energies": "All methods share the terms for nuclear motion: a rigid rotor with B3LYP-D4's unscaled harmonic vibrations, from differences of its forces, with Grimme's free-rotor entropy for modes under about 100 cm⁻¹. Small imaginary wavenumbers, which waters' nearly free turns often give, count as real. The terms include the spin's multiplicity and the symmetry number, which for a complex and its clusters is that of its donors on the nearest ideal polyhedron, halved if it's chiral and its ligand isn't. A linear complex has the whole molecule's, if that is larger. Other forms, conformers and orbital degeneracy aren't counted. Solutes are at 1 mol/L, and water is the pure liquid.", "energies": "Final energies are single points by PySCF, in the def2-TZVPD basis with density fitting, in SMD's continuum of water at 25 °C, with SMD18's radii for Br and I and at least 2 Å for each metal. Elements past Kr have def2's scalar-relativistic core potentials, and there is no other relativity, no spin–orbit coupling and no counterpoise correction. The second continuum is C-PCM, with 1.2 times the van der Waals radii (1.32 Å for H, and at least 2.4 Å for metals) and no surface tensions. The values in a vacuum are on the same structures. There most ions with two or more negative charges don't bind their last electrons, which only the basis holds in. CCSD(T) is a composite estimate of its basis limit in a vacuum, with ωB97M-V's solvation energy added: Hartree–Fock in quadruple zeta, MP2's correlation extrapolated from triple and quadruple zeta (both by PySCF), and Psi4's DLPNO-CCSD(T) less its local MP2 in triple zeta, with its normal cut-offs, but for a tight one on pairs and looser ones on triples. The bases are jun-cc-pV(n+d)Z for H, B to F and Al to Cl, cc-pwCVnZ for the d block, and aug-cc-pwCVnZ less its highest diffuse shell for the heavier p block, with core potentials from Cu on. The d block's outer cores and the heavier p block's d shells are correlated, and other cores are frozen. On 14 small reactions of ours, the local approximation was 0.014 eV (0.6% of their mean size) from canonical CCSD(T) on average, and at most 0.04 eV (3%), and bound every complex a little too weakly.", "water": "With outer waters, a water molecule's chemical potential is the step from (H₂O)₁₂ to (H₂O)₁₃, by the means of about 16 searches of each. Without them, it's that of one molecule in the continuum, at 55.34 mol/L.", "properties": "Charges, spins and Wiberg's bond orders are of ωB97M-V's orbitals in SMD, in intrinsic atomic orbitals that are built on the free atoms' Hartree–Fock orbitals. The frontier levels are that calculation's too, where the lowest empty one is often a diffuse state, and the dipole is about the centre of mass.", "tests": "Of 464 species that were searched again with twice the starts, 13 came out over 14 kJ/mol lower with outer waters, which is 2.5 powers of ten in a constant, and 13 as much higher. The largest fall was 25 kJ/mol. Of 925 searches of outer waters on ions that had several, 1 ended over 25 kJ/mol above their middle one, or the lower of two. Such a stray is left out, but wouldn't be noticed in a complex with a ligand, which nearly always has only one. In 189 reactions with no outer waters, ωB97M-V/def2-QZVPPD was 2.9 kJ/mol from the main method on average (4.2% of their free energies' mean size). In 189 reactions with no outer waters, ωB97M-V by Psi4 was 0.9 kJ/mol from the main method on average (1.3% of their free energies' mean size).", "runs": "The runs below include those on rival forms, whose warnings needn't apply to the forms that are used."}, "results": [{"model": "with 12 outer waters", "equation": "[PtCl(H₂O)₃]⁺ + Cl⁻ ⇌ [PtCl₂(H₂O)₂] + H₂O", "known_error": "Against 553 binding constants that were measured, or follow from measured constants, ωB97M-V's values with 12 outer waters were 2.5 powers of ten off on average (50% of their mean size), with a mean error of +1.8. The other methods' average misses were: PBE0-D3(BJ) 3.3, r²SCAN-D4 2.9, CCSD(T) 2.5 (on 131). Between like-charged cases that differ only in the ion or the ligand, the 2741 changes were off by 67% of their measured mean size, and 92% of the 1754 of a power of ten or more had the right sign. Within one oxidation state, the 2708 changes were off by 67% of their measured mean size, and 92% of the 1736 of a power of ten or more had the right sign. The check of ωB97M-V, whose marks were 2 powers of ten, 50% and 85%, was missed. For the 270 with a ligand that we class, like this one, as binding by one donor, the mean error was +0.3, with a standard deviation of 1.9. For the 47 with this case's charges, the mean error was +0.0, with a standard deviation of 2.1. For the 39 with this ligand, the mean error was −1.0, with a standard deviation of 2.0. Too few have this ion to give an error for those.", "scatter": "Independent searches of one solute's outer waters scatter by about 6 kJ/mol, which here is a standard deviation of about 1.5 in the value.", "log₁₀ K of binding": {"ωB97M-V": 3.5, "PBE0-D3(BJ)": 3.2, "r²SCAN-D4": 3.5, "CCSD(T)": 5.5}, "agreement": "The 4 methods agree in sign, and span 2.3, or 66% of ωB97M-V's value. They share the structures and the model of the water, whose errors aren't in that spread."}, {"model": "with no outer waters", "equation": "[PtCl(H₂O)₃]⁺ + Cl⁻ ⇌ [PtCl₂(H₂O)₂] + H₂O", "known_error": "Against 553 binding constants that were measured, or follow from measured constants, ωB97M-V's values with no outer waters were 9.3 powers of ten off on average (185% of their mean size), with a mean error of +9.3. The other methods' average misses were: PBE0-D3(BJ) 10.0, r²SCAN-D4 10.1, LC-ωPBE-D3(BJ) 10.4, CCSD(T) 9.1 (on 188). Between like-charged cases that differ only in the ion or the ligand, the 2741 changes were off by 121% of their measured mean size, and 93% of the 1754 of a power of ten or more had the right sign. Within one oxidation state, the 2708 changes were off by 120% of their measured mean size, and 93% of the 1736 of a power of ten or more had the right sign. The check of ωB97M-V, whose marks were 2 powers of ten, 50% and 85%, was missed. For the 270 with a ligand that we class, like this one, as binding by one donor, the mean error was +6.9, with a standard deviation of 5.1. For the 47 with this case's charges, the mean error was +7.4, with a standard deviation of 4.2. For the 39 with this ligand, the mean error was +8.3, with a standard deviation of 4.2. Too few have this ion to give an error for those.", "log₁₀ K of binding": {"ωB97M-V": 14.6, "PBE0-D3(BJ)": 15.8, "r²SCAN-D4": 16.0, "LC-ωPBE-D3(BJ)": 14.9, "CCSD(T)": 16.6}, "agreement": "The 5 methods agree in sign, and span 2.0, or 14% of ωB97M-V's value. They share the structures and the model of the water, whose errors aren't in that spread.", "in_another_continuum": {"ωB97M-V in C-PCM": 13.9}}], "free_energy's_parts_kJ_per_mol": {"ωB97M-V energy in a vacuum": -530.7, "ωB97M-V SMD solvation": 457.4, "B3LYP-D4 nuclear motion, with spin and symmetry": -10.1, "total with no outer waters": -83.4, "ωB97M-V change to the model with outer waters": 63.6, "total with 12 outer waters": -19.8}, "species": [{"species": "[PtCl(H₂O)₃]⁺", "spin": "singlet", "spins_tried": ["singlet"], "coordination_number": 4, "shape": "square planar", "opposite_each_other": ["Cl and H₂O", "H₂O and H₂O"], "bonds_to_the_centre": [{"donor": "Cl", "B3LYP-D4_lengths_Å": [2.29], "ωB97M-V_bond_orders": [0.59]}, {"donor": "H₂O", "B3LYP-D4_lengths_Å": [2.044, 2.045, 2.101], "ωB97M-V_bond_orders": [0.37, 0.37, 0.28]}], "ωB97M-V_charges_e": {"Pt": 0.84, "Cl": -0.54, "H₂O, on average": 0.23}, "most_positive_proton": {"on": "O", "ωB97M-V_charge_e": 0.458, "B3LYP-D4_bond_length_Å": 0.976}, "ωB97M-V_levels_eV": {"highest filled": -9.673, "lowest empty": 0.031}, "ωB97M-V_dipole_D": 8.5, "ωB97M-V_SMD_solvation_energy_kJ_per_mol": -344.0, "CCSD_T1_diagnostic": 0.0157, "B3LYP-D4_zero_point_energy_kJ_per_mol": 206.5, "symmetry_number": 2, "searched": {"relaxations by the learned potential": 264, "constitutions ranked by DFT": 5, "forms that DFT began to relax": 5}, "its_clusters_with_outer_waters": [{"hydrogen_bonds_given_to_the_outer_waters": 6, "hydrogen_bonds_taken_from_them": 3, "ωB97M-V_charge_on_them_e": 0.51, "B3LYP-D4_bonds_to_the_centre_Å": {"Cl": [2.316], "H₂O": [2.043, 2.046, 2.08]}, "ωB97M-V_chemical_potential_less_that_with_no_outer_waters_kJ_per_mol": -45.1}]}, {"species": "Cl⁻", "spin": "singlet", "ωB97M-V_most_negative_donor's_charge_e": -1.0, "ωB97M-V_levels_eV": {"highest filled": -8.9, "lowest empty": 2.17}, "ωB97M-V_dipole_D": 0.0, "ωB97M-V_SMD_solvation_energy_kJ_per_mol": -269.7, "CCSD_T1_diagnostic": 0.0066, "B3LYP-D4_zero_point_energy_kJ_per_mol": 0.0, "symmetry_number": 1, "its_clusters_with_outer_waters": [{"hydrogen_bonds_given_to_the_outer_waters": 0, "hydrogen_bonds_taken_from_them": 4, "ωB97M-V_charge_on_them_e": -0.25, "ωB97M-V_chemical_potential_less_that_with_no_outer_waters_kJ_per_mol": -32.2}, {"hydrogen_bonds_given_to_the_outer_waters": 0, "hydrogen_bonds_taken_from_them": 4, "ωB97M-V_charge_on_them_e": -0.27, "ωB97M-V_chemical_potential_less_that_with_no_outer_waters_kJ_per_mol": -30.5}, {"hydrogen_bonds_given_to_the_outer_waters": 0, "hydrogen_bonds_taken_from_them": 4, "ωB97M-V_charge_on_them_e": -0.26, "ωB97M-V_chemical_potential_less_that_with_no_outer_waters_kJ_per_mol": -31.9}]}, {"species": "[PtCl₂(H₂O)₂]", "spin": "singlet", "spins_tried": ["singlet"], "coordination_number": 4, "shape": "square planar", "opposite_each_other": ["Cl and H₂O", "Cl and H₂O"], "bonds_to_the_centre": [{"donor": "Cl", "B3LYP-D4_lengths_Å": [2.295, 2.295], "ωB97M-V_bond_orders": [0.58, 0.58]}, {"donor": "H₂O", "B3LYP-D4_lengths_Å": [2.109, 2.109], "ωB97M-V_bond_orders": [0.28, 0.28]}], "ωB97M-V_charges_e": {"Pt": 0.71, "Cl, on average": -0.55, "H₂O, on average": 0.19}, "most_positive_proton": {"on": "O", "ωB97M-V_charge_e": 0.45, "B3LYP-D4_bond_length_Å": 0.975}, "ωB97M-V_levels_eV": {"highest filled": -9.255, "lowest empty": 0.115}, "ωB97M-V_dipole_D": 12.67, "ωB97M-V_SMD_solvation_energy_kJ_per_mol": -125.5, "CCSD_T1_diagnostic": 0.0168, "B3LYP-D4_zero_point_energy_kJ_per_mol": 139.2, "symmetry_number": 2, "searched": {"relaxations by the learned potential": 264, "constitutions ranked by DFT": 8, "forms that DFT began to relax": 6}, "B3LYP-D4_harmonic_wavenumbers_cm⁻¹": "67i 114 132 143 156 172 175 340 342 403 412 616 622 743 754 1587 1589 3691 3692 3762 3762", "B3LYP-D4_atoms_Å": "Pt 0.000 0.000 0.000; Cl -2.222 -0.037 0.574; Cl -0.162 -1.820 -1.389; O 2.045 0.148 -0.491; O 0.242 1.702 1.222; H 2.615 -0.067 0.270; H -0.611 1.991 1.598; H 0.814 1.519 1.990; H 2.291 -0.490 -1.187", "its_clusters_with_outer_waters": [{"hydrogen_bonds_given_to_the_outer_waters": 4, "hydrogen_bonds_taken_from_them": 3, "ωB97M-V_charge_on_them_e": 0.25, "B3LYP-D4_bonds_to_the_centre_Å": {"Cl": [2.313, 2.316], "H₂O": [2.071, 2.074]}, "ωB97M-V_chemical_potential_less_that_with_no_outer_waters_kJ_per_mol": -22.2}], "the_first_cluster's_B3LYP-D4_atoms_Å": "Pt 0.000 0.000 0.000; Cl -1.809 -0.779 1.213; Cl -0.194 -1.666 -1.597; O 1.698 0.759 -0.916; O 0.364 1.499 1.382; H 2.449 0.530 -0.277; H -0.442 2.033 1.646; H 0.834 1.125 2.176; H 1.983 0.391 -1.805; O 3.525 0.052 0.800; H 4.330 0.581 0.588; H 3.202 0.284 1.696; O 5.560 1.402 -0.389; H 6.168 2.070 -0.038; H 5.072 1.836 -1.140; O -0.961 4.172 -0.718; H -0.004 3.983 -0.870; H -1.047 5.133 -0.806; O 2.859 -0.020 -3.143; H 2.370 -0.228 -3.954; H 3.357 -0.849 -2.889; O 1.728 3.506 -1.104; H 2.156 3.829 -0.296; H 1.663 2.530 -0.975; O 1.947 0.237 3.104; H 2.076 0.408 4.049; H 1.625 -0.699 3.027; O 2.584 -2.485 0.109; H 2.959 -1.609 0.350; H 1.791 -2.274 -0.419; O -1.670 3.126 1.703; H -2.531 2.690 1.605; H -1.492 3.555 0.827; O 4.135 2.400 -2.478; H 3.717 1.575 -2.812; H 3.390 2.915 -2.112; O 4.206 -2.170 -2.272; H 5.051 -1.787 -1.929; H 3.702 -2.420 -1.470; O 6.528 -0.986 -1.377; H 6.944 -1.468 -0.647; H 6.249 -0.122 -0.988; O 0.995 -2.266 2.544; H 1.533 -2.467 1.748; H 0.132 -1.992 2.180"}], "run_times": ["a search by a learned potential (OrbMol-v2, with a cheap continuum), with single points by B3LYP-D4 in C-PCM water in PySCF, 3 runs (3 to 14 atoms): 18 to 92 s each on 8 vCPUs (AMD EPYC).", "relaxation of the likeliest forms by B3LYP-D4 in C-PCM water, in PySCF, 3 runs (3 to 11 atoms): 17 to 276 s each on 4 vCPUs (AMD EPYC, Intel Xeon).", "a search by a learned potential (OrbMol-v2, with a cheap continuum), with single points and forces by B3LYP-D4 in C-PCM water in PySCF, 2 runs (12 to 14 atoms): 95 to 104 s each on 8 vCPUs (AMD EPYC).", "vibrations by B3LYP-D4 in C-PCM water, in PySCF, 3 runs (3 to 11 atoms): 5 to 206 s each on 4 vCPUs (AMD EPYC, Intel Xeon).", "def2-TZVPD single points in PySCF, in four functionals in SMD water, and in ωB97M-V also in C-PCM and a vacuum, 8 runs (1 to 11 atoms): 9 to 208 s each on 4 vCPUs (AMD EPYC, Intel Xeon).", "a search of outer waters by a learned potential (OrbMol-v2, with a cheap continuum), 5 runs (37 to 47 atoms): 419 to 673 s each on 32 vCPUs (AMD EPYC).", "relaxation with outer waters by B3LYP-D4 in C-PCM water, in PySCF, 5 runs (37 to 47 atoms): 310 to 843 s each on 16 vCPUs (AMD EPYC, Intel Xeon).", "vibrations with outer waters by B3LYP-D4 in C-PCM water, in PySCF, 7 runs (37 to 47 atoms): 642 to 1,165 s each on 32 vCPUs (AMD EPYC, Intel Xeon).", "def2-TZVPD single points in PySCF, in three functionals in SMD water, 2 runs (45 to 47 atoms): 720 to 800 s each on 16 vCPUs (AMD EPYC).", "single point by B3LYP-D4 in C-PCM water, in PySCF (1 atoms): 11 s on 4 vCPUs (AMD EPYC).", "def2-TZVPD single points in PySCF, in three functionals in SMD water, 3 runs (37 atoms): 535 to 639 s each on 8 vCPUs (AMD EPYC, Intel Xeon)."]}